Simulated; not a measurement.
{"formula": "Cs2VSe3", "space_group": "Cmcm", "property": "relaxed structure and formation energy", "method": {"name": "r²SCAN+rVV10", "program": "dft"}, "notes": ["A learned potential took the relaxation's first steps, and DFT finished it. No distortion of lower symmetry was looked for, except any that an order of spins or orbitals brings, so the crystal may be unstable against one.", "The hull is built from a list of measured and predicted phases of these elements, in the same method. Most of those were relaxed by a learned potential and then loosely by DFT, which in a few left the potential's cell as it was.", "In our tests the cohesive energies of 22 transition metals missed by 0.4 eV per atom on average, and a compound carries its elements' errors in proportion.", "A label such as Se1 counts that element's sites, in the structure's order.", "The formation energy is relative to bcc Cs, bcc V and trigonal Se.", "Without a U, the gap in r²SCAN+rVV10 of a compound with moments on an open d shell can be several times too narrow.", "r²SCAN+rVV10 can choose the wrong magnetic order, or give one to a crystal that really has none."], "caution": "Some of these results are doubtful; see the notes after them.", "structure": {"cell": {"a": 12.595, "b": 9.411, "c": 6.786}, "sites": [["Cs", "8g", 0.1556, 0.1666, 0.25], ["V", "4c", 0, 0.5851, 0.25], ["Se", "4c", 0, 0.8295, 0.25], ["Se", "8e", 0.3717, 0, 0]], "relaxed_in": "r²SCAN+rVV10", "before_relaxation": {"source": "a calculated one from the Open Quantum Materials Database", "space_group": "Cmcm", "cell": {"a": 12.955, "b": 9.512, "c": 6.841}, "sites": [["Cs", "8g", 0.157, 0.1662, 0.25], ["V", "4c", 0, 0.5851, 0.25], ["Se", "4c", 0, 0.8279, 0.25], ["Se", "8e", 0.3753, 0, 0]]}}, "values": {"formation_energy_eV_per_atom": -1.277, "energy_above_hull_meV_per_atom": 22, "cohesive_energy_eV_per_atom": 3.71, "band_gap_eV": 0.92, "gap_is_direct": false, "least_direct_gap_eV": 0.97, "density_g_per_cm3": 4.57, "volume_Å3_per_atom": 33.51, "magnetic_order": "ferromagnetic", "kind_of_order_is_decided_in_this_method": false, "net_moment_μB_per_formula_unit": 1.0, "dimensions_of_bonding": 3, "is_polar": false, "nearest_neighbours_Å": {"V–Se": 2.3, "Cs–Se": 3.57}, "neighbours": {"Cs": "7 Se at 3.57 to 3.92 Å and 1 Cs at 3.92 Å [1 more Se at 4.60 Å]", "V": "5 Se (1 at 2.30 and 4 at 2.48 Å) [VSe₅ square pyramid]", "Se1": "1 V at 2.30 Å and 6 Cs (2 at 3.73 and 4 at 3.92 Å)", "Se2": "2 V at 2.48 Å (99° apart) and 4 Cs (2 at 3.57 and 2 at 3.58 Å)"}, "shortest_distances_of_other_pairs_Å": {"V–V": 3.75}, "lowest_mixture_of_other_formulas": [{"formula": "Cs3VSe4", "space_group": "Pnma", "share_of_atoms": 0.889, "formation_energy_eV_per_atom": -1.328, "structure_is_from": "Alexandria"}, {"formula": "VSe", "space_group": "P6_3/mmc", "share_of_atoms": 0.111, "formation_energy_eV_per_atom": -1.064, "structure_is_from": "the Materials Project"}], "energy_above_that_mixture_meV_per_atom": 22}, "notes_on_the_results": {"notes": ["Another state ties with parallel spins, which are shown by convention.", "Through its 5 Se, V shares edges with 2 V. That count leaves out Cs.", "Another structure of this formula, one built by analogy with a form of CsRbVSe₃, in space group C2/m, lies 7 meV per atom below the crystal. That structure has a formation energy of −1.284 eV per atom and 36.4 Å³ per atom, and is listed with 12 atoms in its primitive cell. On its own mesh of k-points, that structure's gap is 0.9 eV in r²SCAN+rVV10 (a full calculation may find another magnetic order, and a gap that differs by about 1 eV).", "The relaxed crystal is itself among the listed phases, one from OQMD.", "The magnetic order is undecided, since the lowest states are too close to rank with confidence.", "The gap depends on the order: in r²SCAN+rVV10 and on the same k-points, another state, with opposed spins and no net moment, has a gap that is 0.05 eV wider.", "The band gap is indirect, from a point near k = (0.17, 0.04, 0.42) to the zone-boundary point k = (1, 0, 0). Both edges of the gap belong to the majority spin. The least direct gap within one spin lies at the zone-boundary point k = (1, 0, 0). Here k is in the reciprocal axes of the conventional cell."], "on_the_method": {"known_error": "On compounds with a large volume per atom in our tests, it missed measured formation enthalpies by 0.06 eV per atom and volumes by 1.7% on average. Its competing phases and elements may have used any of our builds. Put on one zero, their energies agreed within 0.13 meV per atom in nine of ten, but about one magnetic run in fifty ended in another state."}}, "run_times": {"relaxation_and_ground_state": ["The learned potential PET-OMat, first guess at the structure, which DFT may not use (12 atoms): 8 s on 4 vCPUs (Intel Xeon).", "r²SCAN+rVV10 single point, 7 runs (12 atoms): from 11 s (36 k-points, light settings) to 58 s (36 k-points, spin-polarised, light settings) on 4 vCPUs (Intel Xeon), summing to 3.5 min.", "r²SCAN+rVV10 single point, 11 runs (spin-polarised): from 7 s (12 atoms, 96 k-points) to 48 s (48 atoms, 16 k-points, light settings) on 16 vCPUs, summing to 4.0 min.", "r²SCAN+rVV10 relaxation (12 atoms, 54 k-points, spin-polarised, 5 steps): 25 s on 16 vCPUs (Intel Xeon).", "r²SCAN+rVV10 single point with band energies, 2 runs (12 atoms, 96 k-points, spin-polarised): 10 s (bands at 19 k-points) and 16 s (bands at 71 k-points) on 16 vCPUs (AMD EPYC).", "Together these used 92 vCPU-minutes."]}}